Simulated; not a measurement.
{"material": "amorphous SiO₂/largely crystalline HfO₂ with an oxide layer of 50% C and 50% Ca", "family": "dipole layers between amorphous silica and largely crystalline hafnia", "design": {"dopant": "C", "codopant": "Ca", "share": 50}, "added_cations_1e14_per_cm2": {"C": 3.63, "Ca": 3.63}, "method": "Learned potentials made this structure. NEP89 quenched the two films, and PET-MAD relaxed them, and then, with every mass set to 25 u, melted the middle of the stack at 5000 K, held it at 3200 K for 4.5 ps, cooled it to 1400 K in 9 ps and then to 100 K, and relaxed it. r²SCAN at 500 eV (PAW, Γ point, dipole correction) then relaxed it for up to 12 steps, towards 0.12 eV/Å. Atoms tagged 0 stayed where the potentials put them, and those tagged 2 moved as one body. The undoped stacks' and crystalline oxides' values were calculated beforehand in the DFT code, with the same PAW files. A threshold shift is the vacuum step of a blank, which is the same stack with a layer of HfO₂, less this stack's. In trials with C alone, no chain of bonds joined the silica to the hafnia in 12 of 16 cells. The shift of such a cell is that of two separate faces with the oxide between them, and not of a bonded gate stack. About half of the carbon was free CO₂.", "check_against_measurements": "This method missed its check: for six elements, differences between mean shifts were 0.32 V off, where 0.25 was allowed and predicting no change gives 0.44. That supports a large change's direction, and not its size. The other quantities are unchecked. No measured shift was compared for C. No measured shift was compared for Ca.", "limits": "There is no silicon channel, gate metal or fixed charge, and the layer was put at the interface by hand. The potentials have no explicit long-range electrostatics. PET-MAD's energies favour large dipoles more than r²SCAN's do, so it probably exaggerates differences between layers. The slab's free faces can set its gap. The melt's height is fixed by an assumed volume for each oxide, which the added thickness mostly repeats.", "note": "This is one small glass. Its step scatters from glass to glass by 0.6 to 1.2 V, depending on the layer, so only the mean of many is a prediction. A state's shares are as the DFT code divides it among the atoms, and another division would give other shares.", "zero_of_the_shifts": "The blank only adds HfO₂ to HfO₂, which should shift nothing, yet its vacuum step lies 0.26 ± 0.05 V from that of the stack with no layer, for an unknown cause. So the zero of these shifts is unsure by about that much, and those from the blank were mostly more negative than the measured ones.", "threshold_shift_of_all_cells_V": {"mean": -0.777, "standard_error": 0.092, "cells": 124, "mean_from_the_stack_with_no_layer": -0.517}, "r2SCAN": {"vacuum_step_hafnia_less_silica_eV": -0.845, "slab_gap_eV": 3.768, "highest_filled_state_shares": {"O": 0.95, "Si": 0.0, "Hf": 0.05, "C": 0.0, "Ca": 0.0}, "lowest_empty_state_shares": {"O": 0.43, "Si": 0.01, "Hf": 0.53, "C": 0.01, "Ca": 0.02}, "threshold_shift_V": -1.158, "largest_force_left_eV_per_angstrom": 0.104, "dopants": {"C": {"effective_coordination_number": 2.67, "oxygen_bond_angstrom": 1.249, "share_of_its_oxygens_on_Si": 0.0, "share_of_its_oxygens_on_Hf": 0.64}, "Ca": {"effective_coordination_number": 5.12, "oxygen_bond_angstrom": 2.339, "share_of_its_oxygens_on_Si": 0.44, "share_of_its_oxygens_on_Hf": 0.5}}, "Si_O_Si_bridges": 42, "oxygens_on_one_Si": 13, "O_O_bonds": 0}, "structure_from_the_learned_potentials": {"cell_angstrom": [10.5, 10.5, 30.0], "elements": "O O Si O Si Si Si O O O O Si O O O O O O O Si O Si O Si O Si Si O O Si O Si O O O O O Si O O Si O Si Si O O Si O O O O Si Si O O O Si O Si O O O O O O O O Si O Si Si O Hf O O Hf O Hf O O Hf O Hf O O O O O Hf Hf O O Hf O O O O Hf O O Hf O O O O O O O Hf Hf O O O O Hf O Hf O Hf Hf O O Hf Hf Hf O O Hf O O Hf O Hf O O O O Hf O Hf O O O O C O O O O C O Ca C O C Ca Ca O O O O Ca O O", "tags": "01110001101101101001010101101101101111000100010111111011000110001001110122111111122221211221121121211211112212212122222112221121222221112211212111111111111111111111", "positions_angstrom": [[1.367, 3.552, 9.17], [0.221, 7.635, 11.425], [6.844, 4.914, 9.712], [0.394, 5.041, 11.313], [2.68, 0.043, 7.375], [1.785, 3.06, 7.674], [7.221, 2.867, 6.059], [4.107, 9.34, 13.236], [8.719, 9.253, 11.119], [1.906, 1.447, 7.607], [6.052, 9.832, 11.439], [1.163, 9.546, 16.536], [5.672, 4.278, 8.762], [0.563, 8.272, 15.689], [3.959, 8.306, 10.858], [3.459, 10.0, 8.721], [2.635, 1.928, 15.636], [0.466, 3.497, 6.749], [2.461, 7.602, 8.701], [0.956, 1.948, 15.476], [6.526, 1.433, 5.658], [10.288, 6.919, 15.18], [8.234, 2.994, 7.411], [7.44, 10.117, 10.66], [9.153, 5.465, 6.681], [4.994, 8.751, 12.043], [6.656, 1.12, 14.25], [6.089, 9.77, 6.892], [7.623, 1.207, 10.732], [6.638, 2.344, 11.308], [8.081, 5.749, 9.0], [10.33, 9.116, 10.944], [2.605, 1.081, 11.45], [5.876, 3.805, 6.272], [1.282, 1.306, 13.787], [0.26, 5.682, 16.182], [6.076, 7.641, 12.686], [1.232, 3.728, 10.801], [10.291, 7.312, 7.994], [7.688, 7.738, 7.47], [4.943, 3.433, 7.583], [6.796, 2.158, 12.943], [8.811, 6.591, 7.802], [9.366, 3.856, 6.529], [3.839, 0.305, 6.228], [0.394, 0.466, 16.035], [5.399, 0.698, 6.624], [2.766, 3.664, 11.384], [8.556, 6.229, 12.111], [6.569, 5.185, 13.408], [8.73, 7.156, 15.111], [10.2, 6.292, 12.139], [6.869, 6.216, 12.263], [5.242, 8.067, 8.682], [6.249, 5.996, 10.766], [0.402, 2.467, 11.478], [3.756, 8.474, 9.253], [8.5, 3.417, 5.14], [6.584, 8.789, 8.059], [5.055, 2.3, 10.941], [0.23, 6.326, 13.679], [1.533, 9.385, 7.079], [3.312, 3.668, 7.372], [7.314, 9.8, 9.108], [7.652, 10.369, 14.218], [0.505, 9.265, 9.472], [5.182, 1.82, 7.814], [1.126, 1.173, 12.159], [7.325, 3.697, 10.716], [3.65, 2.328, 11.787], [1.046, 8.33, 8.258], [0.405, 10.272, 11.898], [8.503, 9.668, 23.326], [5.005, 0.604, 24.853], [4.868, 1.532, 20.875], [4.59, 0.259, 19.389], [0.062, 4.294, 19.036], [6.247, 2.986, 17.033], [1.07, 7.268, 20.215], [5.028, 9.259, 21.107], [10.429, 9.87, 19.969], [10.25, 5.536, 23.045], [1.498, 4.417, 23.33], [3.253, 0.28, 23.042], [3.251, 5.528, 23.035], [0.241, 1.303, 20.293], [10.253, 0.285, 23.034], [3.434, 6.489, 19.774], [1.652, 5.503, 19.697], [6.752, 7.004, 24.427], [1.5, 0.602, 24.854], [1.503, 9.632, 21.191], [3.453, 0.394, 14.392], [1.498, 3.044, 24.804], [3.035, 5.204, 14.204], [0.679, 9.472, 18.106], [4.997, 3.046, 24.808], [10.157, 3.098, 20.716], [3.25, 3.002, 22.848], [8.101, 8.35, 18.767], [3.134, 2.628, 17.497], [8.499, 5.856, 24.86], [6.67, 6.384, 16.912], [2.945, 1.56, 19.215], [1.543, 4.106, 21.172], [3.365, 9.283, 19.076], [10.251, 8.259, 22.847], [6.751, 8.257, 22.843], [6.776, 4.644, 20.535], [10.252, 7.006, 24.432], [5.002, 5.854, 24.849], [3.963, 2.079, 13.318], [10.253, 3.009, 22.846], [6.352, 4.094, 18.714], [3.252, 7.001, 24.423], [3.252, 8.254, 22.839], [10.253, 1.752, 24.428], [6.753, 0.285, 23.036], [6.752, 1.75, 24.432], [3.506, 2.901, 20.739], [8.618, 9.454, 21.102], [8.503, 0.603, 24.854], [1.502, 9.668, 23.325], [3.252, 1.751, 24.432], [9.956, 4.13, 17.032], [4.914, 4.287, 21.193], [8.501, 8.298, 24.8], [2.918, 8.233, 20.637], [5.001, 8.296, 24.797], [8.504, 3.044, 24.802], [5.001, 4.413, 23.329], [6.752, 5.532, 23.038], [8.502, 4.42, 23.332], [6.315, 9.558, 18.92], [8.61, 5.721, 17.881], [8.626, 4.4, 21.24], [1.504, 8.296, 24.798], [5.003, 9.667, 23.326], [7.298, 9.367, 16.921], [6.898, 8.452, 20.697], [1.504, 5.855, 24.856], [8.328, 2.27, 19.895], [6.747, 3.006, 22.851], [7.809, 4.549, 16.239], [7.686, 5.655, 17.029], [2.66, 9.786, 15.976], [10.086, 2.874, 15.204], [7.203, 2.186, 15.387], [5.3, 0.594, 14.955], [3.382, 5.85, 15.084], [3.074, 4.11, 18.922], [4.761, 5.758, 18.119], [8.548, 1.694, 18.786], [3.724, 6.528, 15.978], [7.293, 9.074, 18.137], [6.916, 8.226, 14.926], [8.704, 0.507, 16.145], [1.079, 2.85, 17.075], [6.561, 6.555, 20.258], [5.1, 1.528, 17.782], [8.428, 2.414, 17.685], [8.182, 3.896, 14.005], [4.554, 3.868, 16.656], [8.876, 0.49, 18.639]]}, "structure_after_r2SCAN": {"cell_angstrom": [10.5, 10.5, 30.0], "elements": "O O Si O Si Si Si O O O O Si O O O O O O O Si O Si O Si O Si Si O O Si O Si O O O O O Si O O Si O Si Si O O Si O O O O Si Si O O O Si O Si O O O O O O O O Si O Si Si O Hf O O Hf O Hf O O Hf O Hf O O O O O Hf Hf O O Hf O O O O Hf O O Hf O O O O O O O Hf Hf O O O O Hf O Hf O Hf Hf O O Hf Hf Hf O O Hf O O Hf O Hf O O O O Hf O Hf O O O O C O O O O C O Ca C O C Ca Ca O O O O Ca O O", "tags": "01110001101101101001010101101101101111000100010111111011000110001001110122111111122221211221121121211211112212212122222112221121222221112211212111111111111111111111", "positions_angstrom": [[1.367, 3.552, 9.17], [0.289, 7.677, 11.413], [6.859, 4.914, 9.697], [0.504, 5.068, 11.28], [2.68, 0.043, 7.375], [1.785, 3.06, 7.674], [7.221, 2.867, 6.059], [4.191, 9.308, 13.203], [8.78, 9.283, 11.123], [1.906, 1.447, 7.607], [6.119, 9.863, 11.443], [1.498, 9.632, 16.453], [5.672, 4.278, 8.762], [0.862, 8.402, 15.558], [4.013, 8.306, 10.849], [3.459, 10.0, 8.721], [2.982, 1.983, 15.554], [0.466, 3.497, 6.749], [2.461, 7.602, 8.701], [1.301, 2.048, 15.417], [6.526, 1.433, 5.658], [10.579, 7.036, 15.096], [8.234, 2.994, 7.411], [7.498, 10.132, 10.646], [9.153, 5.465, 6.681], [5.081, 8.741, 12.012], [6.948, 1.192, 14.134], [6.089, 9.77, 6.892], [7.73, 1.214, 10.658], [6.757, 2.359, 11.225], [8.081, 5.749, 9.0], [10.387, 9.157, 10.96], [2.735, 1.102, 11.372], [5.876, 3.805, 6.272], [1.544, 1.332, 13.746], [0.605, 5.831, 16.097], [6.199, 7.659, 12.649], [1.329, 3.744, 10.795], [10.291, 7.312, 7.994], [7.688, 7.738, 7.47], [4.943, 3.433, 7.583], [6.968, 2.233, 12.843], [8.811, 6.591, 7.802], [9.366, 3.856, 6.529], [3.839, 0.305, 6.228], [0.756, 0.582, 16.025], [5.399, 0.698, 6.624], [2.887, 3.679, 11.307], [8.675, 6.205, 12.097], [6.715, 5.208, 13.427], [9.024, 7.287, 15.031], [10.325, 6.314, 12.112], [6.972, 6.219, 12.259], [5.242, 8.067, 8.682], [6.294, 5.968, 10.791], [0.532, 2.494, 11.517], [3.756, 8.474, 9.253], [8.5, 3.417, 5.14], [6.584, 8.789, 8.059], [5.179, 2.307, 10.836], [0.438, 6.351, 13.61], [1.533, 9.385, 7.079], [3.312, 3.668, 7.372], [7.314, 9.8, 9.108], [8.021, 10.508, 14.063], [0.505, 9.265, 9.472], [5.182, 1.82, 7.814], [1.286, 1.185, 12.141], [7.433, 3.708, 10.639], [3.786, 2.348, 11.697], [1.046, 8.33, 8.258], [0.506, 10.31, 11.889], [8.991, 9.86, 23.166], [5.493, 0.796, 24.694], [5.341, 1.752, 20.704], [5.042, 0.458, 19.237], [0.477, 4.463, 18.887], [6.62, 3.176, 16.891], [1.508, 7.477, 20.078], [5.495, 9.46, 20.956], [10.877, 10.03, 19.868], [10.738, 5.728, 22.885], [1.986, 4.609, 23.17], [3.741, 0.472, 22.882], [3.739, 5.72, 22.876], [0.694, 1.484, 20.116], [10.741, 0.477, 22.874], [3.855, 6.664, 19.657], [2.05, 5.715, 19.531], [7.24, 7.196, 24.267], [1.988, 0.794, 24.695], [1.991, 9.836, 21.037], [3.734, 0.431, 14.316], [1.986, 3.236, 24.645], [3.444, 5.431, 14.044], [1.076, 9.532, 18.022], [5.485, 3.238, 24.648], [10.624, 3.271, 20.569], [3.738, 3.194, 22.688], [8.522, 8.506, 18.593], [3.525, 2.805, 17.362], [8.988, 6.048, 24.701], [7.03, 6.535, 16.766], [3.392, 1.754, 19.078], [1.999, 4.32, 21.015], [3.84, 9.459, 18.921], [10.739, 8.451, 22.688], [7.239, 8.449, 22.684], [7.246, 4.821, 20.38], [10.74, 7.198, 24.273], [5.49, 6.046, 24.69], [4.162, 2.114, 13.212], [10.741, 3.201, 22.687], [6.738, 4.264, 18.58], [3.74, 7.193, 24.263], [3.74, 8.445, 22.68], [10.741, 1.944, 24.268], [7.241, 0.477, 22.877], [7.241, 1.942, 24.272], [3.975, 3.118, 20.587], [9.079, 9.629, 20.947], [8.991, 0.794, 24.694], [1.99, 9.859, 23.166], [3.74, 1.943, 24.273], [10.305, 4.26, 16.924], [5.381, 4.492, 21.036], [8.989, 8.49, 24.64], [3.39, 8.424, 20.49], [5.489, 8.488, 24.638], [8.992, 3.236, 24.642], [5.489, 4.605, 23.17], [7.241, 5.724, 22.878], [8.99, 4.611, 23.172], [6.78, 9.776, 18.778], [8.944, 5.844, 17.761], [9.097, 4.583, 21.08], [1.992, 8.488, 24.639], [5.491, 9.859, 23.166], [7.707, 9.545, 16.763], [7.353, 8.633, 20.542], [1.992, 6.047, 24.696], [8.778, 2.437, 19.756], [7.235, 3.198, 22.691], [8.179, 4.702, 16.079], [8.041, 5.803, 16.884], [2.996, 9.834, 15.896], [10.404, 2.943, 15.125], [7.484, 2.289, 15.245], [5.618, 0.558, 14.784], [3.781, 6.053, 14.949], [3.484, 4.309, 18.757], [5.163, 5.928, 18.018], [8.97, 1.851, 18.647], [4.095, 6.718, 15.865], [7.721, 9.252, 17.983], [7.229, 8.393, 14.823], [9.074, 0.702, 15.978], [1.466, 3.03, 16.931], [7.014, 6.736, 20.125], [5.512, 1.694, 17.605], [8.801, 2.572, 17.543], [8.448, 3.99, 13.864], [4.928, 4.042, 16.496], [9.311, 0.655, 18.486]]}, "run_times": ["melt and quench of 2 cells with the learned potential PET-MAD, 64 runs (164 atoms): 2,156 to 4,932 s each on 4 vCPUs (AMD EPYC, Intel Xeon).", "r²SCAN relaxation, 125 runs (164 atoms): 141 to 1,114 s each on 16 vCPUs (AMD EPYC, Intel Xeon).", "HSE06 single point, 4 runs (164 atoms): 451 to 696 s each on 16 vCPUs (AMD EPYC)."]}